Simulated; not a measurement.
{"material": "amorphous SiO₂/largely crystalline HfO₂ with an oxide layer of 50% Mo and 50% Pm", "family": "dipole layers between amorphous silica and largely crystalline hafnia", "design": {"dopant": "Mo", "codopant": "Pm", "share": 50}, "added_cations_1e14_per_cm2": {"Mo": 3.63, "Pm": 3.63}, "method": "Learned potentials made this structure. NEP89 quenched the two films, and PET-MAD relaxed them, and then, with every mass set to 25 u, melted the middle of the stack at 5000 K, held it at 3200 K for 4.5 ps, cooled it to 1400 K in 9 ps and then to 100 K, and relaxed it. r²SCAN in our DFT code at 500 eV (PAW, Γ point, dipole correction) then relaxed it for up to 12 steps, towards 0.12 eV/Å. Atoms tagged 0 stayed where the potentials put them, and those tagged 2 moved as one body. The undoped stacks' and crystalline oxides' values were calculated beforehand in our DFT code, with the same PAW files. A threshold shift is the vacuum step of a blank, which is the same stack with a layer of HfO₂, less this stack's. The learned potential is poor for open 4f shells, so it melted La in place of Pm, and only the DFT relaxation tells the two apart. There Pm is trivalent, with its 4f electrons held in the core, so their levels are left out of the gap.", "check_against_measurements": "This method missed its check: for six elements, differences between mean shifts were 0.32 V off, where 0.25 was allowed and predicting no change gives 0.44. That supports a large change's direction, and not its size. The other quantities are unchecked. No measured shift was compared for Mo. No measured shift was compared for Pm.", "limits": "There is no silicon channel, gate metal or fixed charge, and the layer was put at the interface by hand. The potentials have no explicit long-range electrostatics. PET-MAD's energies favour large dipoles more than r²SCAN's do, so it probably exaggerates differences between layers. The slab's free faces can set its gap. The melt's height is fixed by an assumed volume for each oxide, which the added thickness mostly repeats.", "note": "This is one small glass. Its step scatters from glass to glass by 0.6 to 1.2 V, depending on the layer, so only the mean of many is a prediction. A state's shares are as our DFT code divides it among the atoms, and another division would give other shares.", "caution": "Some of these results are doubtful; see the notes after them.", "zero_of_the_shifts": "The blank only adds HfO₂ to HfO₂, which should shift nothing, yet its vacuum step lies 0.26 ± 0.05 V from that of the stack with no layer, for an unknown cause. So the zero of these shifts is unsure by about that much, and those from the blank were mostly more negative than the measured ones.", "threshold_shift_of_all_cells_V": {"mean": -0.366, "standard_error": 0.074, "cells": 124, "mean_from_the_stack_with_no_layer": -0.095}, "r2SCAN": {"vacuum_step_hafnia_less_silica_eV": -2.026, "slab_gap_eV": 2.401, "highest_filled_state_shares": {"Si": 0.01, "O": 0.96, "Hf": 0.01, "Pm": 0.02, "Mo": 0.0}, "lowest_empty_state_shares": {"Si": 0.01, "O": 0.39, "Hf": 0.03, "Pm": 0.01, "Mo": 0.56}, "threshold_shift_V": 0.486, "largest_force_left_eV_per_angstrom": 0.088, "dopants": {"Mo": {"effective_coordination_number": 3.93, "oxygen_bond_angstrom": 1.771, "share_of_its_oxygens_on_Si": 0.06, "share_of_its_oxygens_on_Hf": 0.31}, "Pm": {"effective_coordination_number": 5.39, "oxygen_bond_angstrom": 2.345, "share_of_its_oxygens_on_Si": 0.29, "share_of_its_oxygens_on_Hf": 0.38}}, "Si_O_Si_bridges": 44, "oxygens_on_one_Si": 8, "O_O_bonds": 0}, "structure_from_the_learned_potentials": {"cell_angstrom": [10.5, 10.5, 31.0], "elements": "Si O Si O O O O Si Si Si O Si Si O O O O O Si O O O Si Si O O Si O O Si Si O Si O O O O O Si O O Si O O O O O Si Si O O O O Si Si O O O O O O Si Si O O O O Si O Si O O O Hf Hf O Hf Hf O Hf Hf O O O O O O O O O Hf Hf Hf O O O O O O O Hf Hf Hf Hf O O O O Hf O O O Hf O O Hf O O O O O Hf O O O O O Hf O O O O Hf O Hf Hf Hf Hf O O O O O Hf O O Pm O O Pm O O O O O Mo Mo O Mo Pm O O O O O O O O Mo Pm", "tags": "11111001000011011001110101010110000100111000010100101100000111001011101122211121121121111122211112121112121211111212221211212212111211111211122111111111111111111111111111", "positions_angstrom": [[6.371, 6.795, 9.977], [7.675, 8.836, 12.434], [1.736, 4.417, 10.941], [5.543, 10.237, 12.038], [7.274, 0.237, 10.244], [4.228, 0.771, 6.343], [3.615, 0.023, 8.697], [9.939, 5.964, 10.302], [8.544, 1.323, 6.459], [1.654, 8.799, 6.963], [7.317, 7.693, 6.44], [6.32, 3.353, 6.495], [7.758, 4.444, 11.207], [7.081, 3.143, 10.515], [10.498, 6.438, 8.884], [6.748, 5.755, 11.159], [8.932, 4.74, 10.111], [3.289, 8.769, 6.794], [4.272, 9.977, 7.312], [6.558, 8.346, 10.27], [3.372, 1.045, 12.427], [10.181, 9.174, 12.448], [1.027, 1.058, 6.174], [5.804, 2.917, 9.568], [3.034, 5.487, 8.36], [4.94, 1.848, 10.465], [7.544, 6.204, 7.083], [9.199, 7.221, 10.982], [8.376, 9.32, 8.323], [4.898, 1.212, 11.957], [2.362, 3.169, 19.26], [3.107, 3.1, 7.469], [0.102, 6.146, 7.304], [7.594, 2.522, 5.91], [7.888, 10.376, 6.043], [0.704, 1.002, 12.544], [9.104, 5.886, 6.776], [1.35, 9.315, 8.505], [1.989, 1.551, 11.789], [9.739, 0.25, 10.352], [0.561, 5.44, 11.349], [2.081, 4.222, 8.004], [1.308, 1.248, 7.78], [0.946, 4.78, 6.997], [2.177, 1.953, 5.396], [1.919, 3.158, 11.91], [8.712, 1.345, 8.103], [6.779, 9.561, 11.267], [7.343, 9.203, 7.043], [6.665, 4.953, 6.502], [8.704, 0.751, 12.958], [1.139, 9.95, 5.916], [5.612, 2.126, 13.166], [3.958, 5.49, 9.662], [8.544, 0.18, 9.227], [5.803, 9.532, 7.435], [6.145, 2.661, 7.973], [0.892, 7.412, 6.655], [7.179, 6.339, 8.661], [1.321, 5.025, 14.081], [1.446, 3.806, 9.449], [9.876, 0.244, 12.005], [2.012, 0.276, 8.891], [4.918, 3.121, 5.658], [3.082, 5.296, 10.994], [10.025, 1.533, 5.814], [1.876, 0.97, 10.3], [9.086, 7.958, 12.402], [4.962, 4.264, 9.522], [3.613, 2.255, 6.169], [4.781, 6.84, 9.696], [5.092, 2.541, 16.287], [2.049, 9.672, 23.755], [9.055, 8.001, 24.885], [0.316, 5.564, 23.277], [0.355, 9.073, 21.491], [9.166, 2.724, 22.748], [9.053, 2.374, 17.571], [9.065, 4.574, 23.783], [4.834, 5.685, 19.642], [5.535, 8.231, 21.374], [7.306, 6.756, 25.013], [5.807, 2.33, 20.608], [7.203, 0.993, 22.452], [5.553, 1.608, 24.46], [3.684, 6.394, 21.247], [7.409, 8.672, 21.727], [6.146, 4.365, 18.69], [1.023, 9.911, 14.961], [5.659, 10.065, 20.398], [3.796, 0.273, 24.292], [7.297, 0.272, 24.304], [5.553, 8.009, 24.879], [5.79, 7.508, 19.58], [1.539, 7.193, 19.285], [1.978, 10.073, 19.836], [2.12, 2.144, 20.563], [3.808, 9.195, 25.595], [0.03, 1.573, 18.679], [9.056, 1.604, 24.475], [0.274, 0.516, 20.384], [1.987, 6.191, 17.592], [3.694, 0.369, 20.482], [3.816, 5.567, 23.275], [3.789, 3.695, 22.283], [2.055, 1.608, 24.457], [8.7, 5.284, 21.092], [2.044, 7.102, 23.079], [7.444, 3.941, 20.255], [3.814, 1.168, 22.42], [10.261, 3.27, 16.282], [6.174, 5.354, 21.177], [2.073, 2.732, 22.71], [5.566, 4.581, 23.772], [0.383, 6.429, 21.374], [0.295, 0.27, 24.302], [5.546, 7.101, 23.073], [3.805, 6.754, 25.016], [7.159, 1.762, 18.52], [0.301, 9.19, 25.604], [9.001, 7.25, 19.306], [7.348, 0.694, 20.436], [7.295, 9.193, 25.604], [10.409, 6.051, 17.605], [2.065, 4.578, 23.774], [0.306, 6.75, 25.022], [7.334, 3.542, 22.46], [7.321, 5.565, 23.275], [0.367, 3.714, 22.207], [8.995, 10.052, 20.102], [8.911, 4.088, 18.813], [5.554, 9.673, 23.743], [5.139, 2.535, 18.376], [8.78, 2.219, 20.784], [10.172, 5.485, 19.61], [9.166, 8.065, 21.18], [5.508, 2.705, 22.706], [2.052, 8.004, 24.884], [2.934, 8.37, 13.439], [7.371, 8.481, 17.356], [0.327, 1.18, 22.406], [9.058, 7.097, 23.077], [9.049, 9.668, 23.758], [1.977, 7.877, 21.068], [8.314, 4.241, 12.679], [9.349, 0.765, 16.404], [8.799, 9.852, 14.814], [7.614, 2.949, 15.321], [4.459, 0.636, 18.607], [9.439, 4.869, 14.509], [2.721, 2.325, 17.957], [3.651, 9.056, 21.443], [1.938, 7.297, 15.935], [3.697, 9.537, 15.962], [8.114, 6.081, 16.311], [8.791, 7.315, 17.334], [6.173, 2.067, 14.936], [2.766, 4.643, 16.537], [2.401, 8.771, 14.985], [1.272, 1.386, 16.372], [3.909, 6.714, 18.081], [3.846, 3.833, 19.488], [6.514, 0.404, 15.268], [4.22, 4.641, 14.045], [2.515, 2.449, 14.717], [9.858, 8.324, 16.442], [9.176, 7.148, 13.759], [1.389, 4.443, 19.142], [2.736, 4.214, 14.768], [5.134, 8.891, 17.819]]}, "structure_after_r2SCAN": {"cell_angstrom": [10.5, 10.5, 31.0], "elements": "Si O Si O O O O Si Si Si O Si Si O O O O O Si O O O Si Si O O Si O O Si Si O Si O O O O O Si O O Si O O O O O Si Si O O O O Si Si O O O O O O Si Si O O O O Si O Si O O O Hf Hf O Hf Hf O Hf Hf O O O O O O O O O Hf Hf Hf O O O O O O O Hf Hf Hf Hf O O O O Hf O O O Hf O O Hf O O O O O Hf O O O O O Hf O O O O Hf O Hf Hf Hf Hf O O O O O Hf O O Pm O O Pm O O O O O Mo Mo O Mo Pm O O O O O O O O Mo Pm", "tags": "11111001000011011001110101010110000100111000010100101100000111001011101122211121121121111122211112121112121211111212221211212212111211111211122111111111111111111111111111", "positions_angstrom": [[6.345, 6.828, 9.956], [7.537, 8.892, 12.404], [1.722, 4.429, 10.919], [5.461, 10.338, 11.956], [7.243, 0.292, 10.201], [4.228, 0.771, 6.343], [3.615, 0.023, 8.697], [9.962, 6.039, 10.334], [8.544, 1.323, 6.459], [1.654, 8.799, 6.963], [7.317, 7.693, 6.44], [6.32, 3.353, 6.495], [7.727, 4.49, 11.259], [7.089, 3.196, 10.508], [10.498, 6.438, 8.884], [6.747, 5.825, 11.164], [8.983, 4.78, 10.262], [3.289, 8.769, 6.794], [4.272, 9.977, 7.312], [6.523, 8.395, 10.209], [3.326, 1.189, 12.422], [10.004, 9.18, 12.577], [1.027, 1.058, 6.174], [5.828, 2.984, 9.542], [3.034, 5.487, 8.36], [4.886, 1.963, 10.41], [7.544, 6.204, 7.083], [9.19, 7.303, 10.972], [8.376, 9.32, 8.323], [4.833, 1.325, 11.891], [1.77, 3.254, 19.144], [3.107, 3.1, 7.469], [0.102, 6.146, 7.304], [7.594, 2.522, 5.91], [7.888, 10.376, 6.043], [0.691, 0.904, 12.521], [9.104, 5.886, 6.776], [1.35, 9.315, 8.505], [1.909, 1.58, 11.774], [9.724, 0.177, 10.36], [0.68, 5.592, 11.294], [2.081, 4.222, 8.004], [1.308, 1.248, 7.78], [0.946, 4.78, 6.997], [2.177, 1.953, 5.396], [1.703, 3.177, 11.922], [8.712, 1.345, 8.103], [6.692, 9.624, 11.198], [7.343, 9.203, 7.043], [6.665, 4.953, 6.502], [8.637, 0.852, 12.868], [1.139, 9.95, 5.916], [5.536, 2.284, 13.069], [3.98, 5.489, 9.646], [8.544, 0.18, 9.227], [5.803, 9.532, 7.435], [6.145, 2.661, 7.973], [0.892, 7.412, 6.655], [7.179, 6.339, 8.661], [0.818, 4.956, 14.084], [1.428, 3.807, 9.436], [9.824, 0.227, 12.009], [2.012, 0.276, 8.891], [4.918, 3.121, 5.658], [3.17, 5.124, 10.981], [10.025, 1.533, 5.814], [1.867, 1.007, 10.281], [8.929, 7.961, 12.413], [5.083, 4.376, 9.409], [3.613, 2.255, 6.169], [4.742, 6.874, 9.729], [4.588, 2.555, 16.149], [1.414, 9.798, 23.579], [8.42, 8.126, 24.709], [-0.319, 5.69, 23.1], [-0.306, 9.103, 21.271], [8.486, 2.824, 22.572], [8.473, 2.495, 17.428], [8.43, 4.7, 23.606], [4.198, 5.861, 19.427], [4.905, 8.389, 21.225], [6.671, 6.882, 24.837], [5.166, 2.511, 20.416], [6.661, 1.226, 22.304], [4.919, 1.734, 24.283], [3.033, 6.493, 21.054], [6.792, 8.672, 21.597], [5.494, 4.5, 18.499], [0.503, 10.106, 14.986], [5.055, 10.309, 20.59], [3.162, 0.399, 24.116], [6.663, 0.398, 24.127], [4.918, 8.135, 24.702], [5.118, 7.739, 19.398], [0.922, 7.184, 19.061], [1.336, 10.158, 19.629], [1.521, 2.244, 20.447], [3.173, 9.321, 25.419], [-0.562, 1.656, 18.563], [8.421, 1.73, 24.299], [-0.371, 0.548, 20.236], [1.422, 6.312, 17.29], [3.065, 0.456, 20.32], [3.181, 5.693, 23.099], [3.159, 3.809, 22.137], [1.42, 1.734, 24.281], [8.03, 5.65, 20.786], [1.41, 7.228, 22.902], [6.832, 4.18, 20.048], [3.181, 1.283, 22.253], [9.837, 3.326, 16.247], [5.516, 5.554, 20.958], [1.432, 2.854, 22.548], [4.931, 4.707, 23.596], [-0.203, 6.472, 21.171], [-0.34, 0.396, 24.126], [4.912, 7.227, 22.896], [3.171, 6.88, 24.84], [6.561, 1.907, 18.355], [-0.334, 9.316, 25.427], [8.465, 7.432, 18.984], [6.709, 0.905, 20.229], [6.66, 9.319, 25.428], [9.872, 6.131, 17.289], [1.43, 4.704, 23.598], [-0.329, 6.876, 24.846], [6.7, 3.752, 22.223], [6.686, 5.691, 23.099], [-0.293, 3.812, 22.069], [8.302, 10.176, 19.976], [8.3, 4.258, 18.608], [4.92, 9.799, 23.567], [4.503, 2.632, 18.244], [8.112, 2.43, 20.582], [9.624, 5.633, 19.32], [8.492, 8.07, 20.964], [4.89, 2.835, 22.522], [1.417, 8.13, 24.708], [2.363, 8.699, 13.206], [6.735, 8.585, 17.047], [-0.335, 1.266, 22.222], [8.424, 7.223, 22.901], [8.414, 9.794, 23.582], [1.339, 7.933, 20.85], [8.127, 4.236, 12.768], [8.824, 0.875, 16.306], [8.434, 10.006, 14.653], [7.202, 3.131, 15.466], [4.041, 0.592, 18.495], [9.034, 4.96, 14.622], [2.242, 2.291, 17.94], [2.974, 9.156, 21.255], [1.427, 7.399, 15.621], [3.213, 9.606, 15.768], [7.54, 6.152, 16.132], [8.17, 7.47, 17.081], [5.825, 2.217, 14.892], [2.306, 4.684, 16.492], [1.866, 8.953, 14.792], [0.66, 1.451, 16.414], [3.31, 6.925, 17.843], [3.209, 4.006, 19.332], [6.234, 0.559, 15.125], [3.703, 4.492, 13.974], [1.978, 2.367, 14.79], [9.286, 8.437, 16.2], [8.914, 7.097, 13.725], [0.716, 4.433, 18.951], [2.226, 4.124, 14.748], [4.547, 8.96, 17.548]]}, "notes_on_the_results": {"known_limit": "Where our DFT code holds a lanthanide's 4f shell in the core, it uses pslibrary's PAW files with an added f projector. That projector was set by agreement with VASP, so a repeat in VASP isn't wholly independent. "}, "run_times": ["melt and quench of 2 cells with the learned potential PET-MAD, 64 runs (170 atoms): 2,472 to 7,018 s each on 4 vCPUs (AMD EPYC, Intel Xeon).", "r²SCAN relaxation in our DFT code, 126 runs (170 atoms): 130 to 1,284 s each on 16 vCPUs (AMD EPYC, Intel Xeon).", "HSE06 single point in our DFT code, 4 runs (170 atoms): 498 to 1,972 s each on 16 vCPUs (AMD EPYC, Intel Xeon)."]}